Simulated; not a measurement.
{"formula": "Ca3TeO6", "space_group": "P2_1/c", "property": "surface energy and band edges", "of": {"face": "(0 1 0)", "termination": "O, with O at 0.56 Å and CaO at 1.28 Å beneath it as cut"}, "method": {"name": "r²SCAN on a slab, with HSE06 for the band edges that are marked so", "program": "dft", "known_error": "In our tests on ten faces, ionisation energies were on average 0.4 eV off in HSE06 and 0.8 in r²SCAN, and up to 1.1 and 1.7 too low (MgO), and seven faces' affinities 0.3 and 0.4 eV off on average, and up to 0.9 and 1.2; the surface energy is untested."}, "notes": ["The band edges are the crystal's own, and leave out the face's states in the gap.", "The cut isn't flat, but goes round some atoms.", "The slab is bare and stoichiometric. A learned potential (PET-OMat) chose its cut and starting positions, from which r²SCAN relaxed it, with its middle held. A reconstruction may have been missed.", "The values leave out spin–orbit coupling.", "The remaining notes are on the crystal's structure and ground state.", "The gap in r²SCAN is typically 20 to 30% too narrow, by our tests."], "caution": "Some of these results are doubtful; see the notes after them.", "structure": {"cell": {"a": 5.566, "b": 5.812, "c": 9.742, "beta": 124.55}, "sites": [["Ca", "2a", 0, 0, 0], ["Ca", "4e", 0.2288, 0.0549, 0.745], ["Te", "2d", 0.5, 0, 0.5], ["O", "4e", 0.1689, 0.1784, 0.4505], ["O", "4e", 0.26, 0.7258, 0.43], ["O", "4e", 0.3885, 0.0542, 0.2752]], "relaxed_in": "r²SCAN", "starting_structure": "a calculated one from the Materials Project", "slab": {"atoms": 60, "thickness_A": 17.4, "surface_cell": {"a": 5.57, "b": 8.02, "gamma": 90.3}}}, "values": {"surface_energy_J_per_m2": 1.4, "ionisation_energy_eV": 6.95, "electron_affinity_eV": 2.6, "ionisation_energy_hse06_eV": 7.75, "electron_affinity_hse06_eV": 2.3, "gap_at_face_eV": 3.05, "filled_surface_states_above_valence_top_eV": 0.85, "empty_surface_states_below_conduction_bottom_eV": 0.44, "tensile_surface_stress_averaged_over_directions_N_per_m": -0.2, "outer_atoms_move_out_from_slab_middle_A": {"O": -0.17}}, "ground_state": {"method": "r²SCAN", "program": "dft", "energy_above_hull_meV_per_atom": 0, "magnetic_order": "none"}, "notes_on_the_results": {"notes": ["The surface stress isn't converged with thickness: a thinner slab gives -0.6 N/m.", "The cut breaks 22.4 Ca–O (2.26 to 2.70 Å) bonds per nm², besides 4.5 Ca–O (2.98 Å) contacts, for the two new faces together.", "Another cut of this face gives 1.46 J/m²."]}, "run_times": {"this_property": ["The learned potential PET-OMat, first guess at the structure, which DFT may not use (20 atoms): 13 s on 4 vCPUs (AMD EPYC).", "The learned potential PET-OMat, screening and relaxations of candidate slabs, 4 runs (at most 128 atoms): from 1.8 min (1 face) to 13 min (14 faces) on 16 vCPUs, summing to 19 min.", "r²SCAN single point, 10 runs (cell with vacuum): from 17 s (40 atoms, 9 k-points) to 51 s (60 atoms, 16 k-points) on 16 vCPUs (AMD EPYC), summing to 5.7 min.", "r²SCAN single point, 6 runs: from 14 s (20 atoms, 48 k-points) to 44 s (40 atoms, 6 k-points, cell with vacuum) on 4 vCPUs (AMD EPYC), summing to 3.0 min.", "r²SCAN relaxation in a fixed cell, 8 runs (cell with vacuum): from 20 s (40 atoms, 6 k-points, 6 steps) to 40 s (60 atoms, 9 k-points, 6 steps) on 16 vCPUs (AMD EPYC), summing to 3.9 min.", "r²SCAN single point with band energies, 4 runs (60 atoms, cell with vacuum): from 83 s (12 k-points, bands at 22 k-points) to 2.3 min (12 k-points, bands at 29 k-points) on 16 vCPUs (AMD EPYC), summing to 7.4 min.", "r²SCAN single point with band energies, 2 runs (20 atoms, bands at 1 k-point): 11 s (24 k-points) and 15 s (36 k-points) on 4 vCPUs (AMD EPYC).", "HSE06 single point with band energies (20 atoms, 24 k-points, bands at 5 k-points): 32 s on 16 vCPUs (AMD EPYC).", "HSE06 single point, 4 runs (40 atoms, cell with vacuum): from 7.9 min (6 k-points) to 11 min (9 k-points) on 16 vCPUs (AMD EPYC), summing to 35 min.", "Together these used 19 vCPU-hours.", "These runs were for 4 cuts of its faces together."]}}